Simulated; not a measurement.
{"property": "binding of a point defect to a dislocation", "host": "Si", "host_structure": "diamond-cubic", "dislocation": "perfect 60° dislocation", "burgers_vector": "1/2⟨110⟩, 3.85 Å long", "line": "⟨110⟩", "glide_plane": "{111}", "form": "glide set, with a 5/7 ring and its core atoms paired along the line (rings as seen along the line)", "defect": "Ge in place of Si", "series": ["Substitutes for Si, and its vacancy, at the perfect 60° dislocation (glide set) in Si, by defect", "Ge in place of Si at the dislocations of Si, by dislocation", "Substitutional Ge at the perfect 60° dislocation (glide set) in diamond-cubic elements, by host"], "definition": "The defect's energy in the perfect crystal less that at its best place found at the core, each over the same cell without it, so that a positive value means attraction. The defect is defined by the atoms added and removed, and may take any shape. The main value has the Fermi level at the middle of each method's own gap, and on each side the charge that HSE06 makes stable there, among those found. The cores' own bands keep their filling.", "cell": "A periodic cell of 576 atoms, 15.4 Å long along the line, has two straight dislocations of opposite sign. Each lies 18 Å from the nearest other, and the cell was strained to cancel its mean stress, except along the line. They were begun undissociated, and the cell is too small for widely split partials. One dislocation takes the defect.", "method": "Plane-wave PAW DFT in our DFT code, at 0 K, with no vibrations or spin–orbit coupling. Every run has a cutoff of 330 eV (the middle of its fade, and below the program's default for many elements) and Gaussian smearing of 0.01 eV. r²SCAN relaxed the structures, at its own lattice. The values in HSE06 and a dielectric-dependent r²SCAN hybrid (8.5% exact exchange, which is 1/ε∞ in r²SCAN) are single points on those. Each supercell's energy follows our DFT code's search for lower electronic states, magnetic ones included. The reference is a perfect supercell of 576 atoms with the same length along the line. Forces are under 0.02 eV/Å, at the k-point (¼, ¼, ¼). Charged cells have Kumagai and Oba's correction, with r²SCAN's static permittivity (a mean of 11.7), and the two cells are aligned by the potential at the atoms farthest from the cores. A charge counts only where our own test finds its carriers bound to the defect, and not spread through the cell or along a core. A carrier that only a hybrid's own relaxation would trap is missed.", "search": "At the core the learned potential PET-MAD made 79 relaxations, from unlike sites and from random leaps. At each charge of the main search another learned potential relaxed 59 starts. DFT relaxed 12 structures: the lowest of those and some sites picked for their strain or bonding, and at other charges its own lowest and some with a bond opened. The perfect crystal was searched likewise, with 3 in DFT.", "known_errors": "This kind of calculation missed its small check against measurements. In Si, r²SCAN binds neutral O 44% and neutral B 90% more strongly than measured, and neutral Au 53% more weakly, though measurements average over sites. A weaker check of sites, mostly against images of nitride alloys, passed with 9 of 10: in eight cases in GaN, AlN and diamond (four from one experiment) r²SCAN puts the solute on the observed side of the core, as its size alone would, and in GaN it picks the dislocation that gathers more Al, but not the one that gathers more Mg. Binding energies in other hosts, and the charge levels, are unchecked. In 15 repeats, a cell with 1.8 times the atoms changed r²SCAN's binding by 0.025 eV (3%) on average, and by up to 0.08 eV (20%) for a charged dopant in GaAs. In 5, a longer line changed it by 0.016 eV (1%) on average. In 29 random cases, two searches from different seeds, one twice as wide and neither with exchanges of atoms, gave main values within 0.05 eV in 25. For a vacancy and an interstitial in SiC they differed by 0.6 and 0.7 eV (19 and 66%). In 6 cases the energy at some charge differed by over 0.1 eV, so the other charges and the levels are less sure. On 67 bindings in 14 semiconductors, r²SCAN in VASP differed by 0.024 eV (2%) on average, and at most by 0.18 eV (43%), for Cu in InP. That leaves out five in which VASP ended in another spin state, and those in which it gave no value. In 58 tests of r²SCAN, PBEsol and RPBE on small cells, these settings gave forces within 0.5% of those at 600 eV with the default cores.", "doubts": ["Some of these results are doubtful; see the notes after them."], "charge": {"at_the_core": 0, "in_the_perfect_crystal": 0}, "binding_energy_eV": {"r²SCAN": 0.16, "HSE06": 0.17, "dielectric-dependent r²SCAN hybrid": 0.16}, "agreement": "All find attraction. They span 0.01 eV, or 6% of their mean size.", "by_charge": {"+2": {"r²SCAN at the core": "leaves holes in a band", "r²SCAN in the perfect crystal": "leaves holes in a band"}, "0": {"r²SCAN at the core": "4 Si at 2.42–2.58 Å, 0.0 μB", "r²SCAN in the perfect crystal": "4 Si at 2.39 Å, 0.0 μB", "binding_eV": {"r²SCAN": 0.16, "HSE06": 0.17}}, "−2": {"r²SCAN at the core": "leaves electrons in a band", "r²SCAN in the perfect crystal": "leaves electrons in a band"}}, "charge_levels": {"about": "Transitions between the charges that count, in eV above the perfect crystal's valence edge, so with no shallow, hydrogen-like ones. HSE06 has only the charges that r²SCAN makes stable in or near its gap, at the core or in the crystal. The core's are given only within the window in which the clean core stays neutral, as judged by the clean array's bands and by opening a bond to trap two carriers.", "r²SCAN": {"crystal's_gap": 0.77, "in_the_perfect_crystal": "none found", "window": [0.21, 0.34], "at_the_core": "none found", "binding_eV_with_the_Fermi_level_at_the_window's_ends": [0.16, 0.16]}, "HSE06": {"crystal's_gap": 1.15, "in_the_perfect_crystal": "none found", "window": [0.23, 0.73], "at_the_core": "none found", "binding_eV_with_the_Fermi_level_at_the_window's_ends": [0.17, 0.17]}}, "by_place": {"about": "r²SCAN's binding at each unlike place that it relaxed, with the charge 0 there and in the perfect crystal.", "columns": ["x from the core's middle (Å)", "y", "the clean site's volume (% over the crystal's)", "nearest atoms", "binding (eV)"], "rows": [[-0.5, -3.7, 13.2, "4 Si at 2.42–2.58 Å", 0.16], [-0.5, -3.7, 15.1, "4 Si at 2.42–2.56 Å", 0.15], [1.9, -3.0, 10.2, "4 Si at 2.41–2.58 Å", 0.1], [-9.8, 8.7, 0.2, "4 Si at 2.39–2.40 Å", 0.0, "between the dislocations"], [-0.5, 0.5, 2.6, "4 Si at 2.33–2.50 Å", -0.01], [-2.1, 3.5, -9.1, "4 Si at 2.32–2.37 Å", -0.12]]}, "structures_in_r²SCAN": {"about": "Of the main states. Atoms are given in Å from the guest, with z along the line, and at the core y normal to {111}. The crystal's nearest neighbours are 2.36 Å apart. A Löwdin charge depends on its basis, and suits only a comparison of the two places.", "clean_core": {"period_ang": 7.7, "in_7.70_ang_of_line": {"rings_of_3_4_5_or_7_atoms": {"5": 5, "7": 6}, "atoms_without_their_four_usual_neighbours": {}}, "shortest_and_longest_bonds_ang": {"Si–Si": [2.28, 2.54]}, "least_and_greatest_bond_angle_deg": [91, 138]}, "at_the_core": {"ang_from_the_core's_middle": 3.7, "side": "away from the extra half-plane (stretched)", "clean_site's_Voronoi_volume_percent_over_the_crystal's": 13.2, "clean_site's_neighbours": {"Si": 4}, "electron's_potential_energy_at_the_clean_site_over_the_far_atoms'_eV": -0.55, "nearest_atoms": "4 Si at 2.42–2.58 Å", "ang_off_its_site": 0.01, "host_atoms_that_moved_over_0.3_bonds": 0, "Lowdin_charge_e": -0.07, "moment_added_to_the_cell_muB": 0.0, "atoms": ["Ge 0.00 0.00 0.00", "Si -1.34 0.70 1.89", "Si -0.01 -2.50 0.05", "Si -1.34 0.67 -2.01", "Si 2.48 0.68 0.22", "Si -0.03 -0.01 3.85", "Si -0.02 -0.01 -3.86", "Si -1.92 3.01 1.62", "Si 3.55 -0.18 -1.72", "Si 1.13 -3.32 -1.86", "Si -3.57 -0.20 1.81", "Si 1.13 -3.33 2.00", "Si -2.26 -3.36 -0.01", "Si -3.57 -0.21 -2.04", "Si -1.86 2.99 -2.16", "Si 3.55 -0.20 2.15"]}, "in_the_perfect_crystal": {"nearest_atoms": "4 Si at 2.39 Å", "ang_off_its_site": 0.0, "host_atoms_that_moved_over_0.3_bonds": 0, "Lowdin_charge_e": -0.08, "moment_added_to_the_cell_muB": 0.0, "relaxation_volume_from_the_cell's_pressure_ang3": 2.2, "atoms": ["Ge 0.00 0.00 0.00", "Si 1.13 -0.80 1.95", "Si 1.13 -0.80 -1.95", "Si 0.00 2.39 0.00", "Si -2.26 -0.80 0.00", "Si 0.00 0.00 3.86", "Si 0.00 0.00 -3.86", "Si -3.34 0.00 -1.93", "Si -3.34 0.00 1.93", "Si 1.11 -3.15 1.93", "Si 1.11 -3.15 -1.93", "Si 3.34 0.00 1.93", "Si 3.34 0.00 -1.93", "Si 2.23 3.15 0.00", "Si -1.11 3.15 -1.93", "Si -2.23 -3.15 0.00", "Si -1.11 3.15 1.93"]}}, "notes_on_the_results": {"doubts": ["In r²SCAN the clean cell would itself take up charge at that Fermi level, so the neutral line isn't the true reference there."]}, "run_times": ["r²SCAN relaxation of the host alone in the dipole's cell, with a search for lower electronic states, in our DFT code (576 atoms): 521 s on 32 vCPUs (Intel Xeon).", "a search of a defect's sites and shapes, with the learned potential PET-MAD, 2 runs (576 atoms): 204 to 250 s each on 16 vCPUs (AMD EPYC).", "r²SCAN relaxation of the defect in the dipole's cell, with a search for lower electronic states, in our DFT code, 12 runs (576 atoms): 26 to 30 s each on one H100.", "relaxations with a learned potential, and not DFT, 6 runs (576 atoms): 3 to 10 s each on one shared H100.", "HSE06 single point of the defect in the dipole's cell, with a search for lower electronic states, in our DFT code (576 atoms): 47 s on one H100.", "HSE06 single point of the host alone in the dipole's cell, with a search for lower electronic states, in our DFT code (576 atoms): 46 s on one H200.", "r²SCAN relaxation of carriers that the clean core traps, in the dipole's cell, with a search for lower electronic states, in our DFT code, 2 runs (576 atoms): 480 to 506 s each on 32 vCPUs (AMD EPYC).", "dielectric-dependent r²SCAN hybrid single point of the defect in the dipole's cell, with a search for lower electronic states, in our DFT code (576 atoms): 63 s on one H100.", "dielectric-dependent r²SCAN hybrid single point of the host alone in the dipole's cell, with a search for lower electronic states, in our DFT code (576 atoms): 60 s on one H200.", "r²SCAN relaxation of the host alone in the perfect supercell, with a search for lower electronic states, in our DFT code (576 atoms): 321 s on 32 vCPUs (AMD EPYC).", "r²SCAN relaxation of the defect in the perfect supercell, with a search for lower electronic states, in our DFT code, 3 runs (576 atoms): 422 to 537 s each on 32 vCPUs (AMD EPYC).", "HSE06 single point of the defect in the perfect supercell, with a search for lower electronic states, in our DFT code (576 atoms): 42 s on one H200.", "HSE06 single point of the host alone in the perfect supercell, with a search for lower electronic states, in our DFT code (576 atoms): 47 s on one H100.", "dielectric-dependent r²SCAN hybrid single point of the defect in the perfect supercell, with a search for lower electronic states, in our DFT code (576 atoms): 61 s on one H200.", "dielectric-dependent r²SCAN hybrid single point of the host alone in the perfect supercell, with a search for lower electronic states, in our DFT code (576 atoms): 56 s on one H200."]}